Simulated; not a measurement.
{"formula": "BiThNTe2", "space_group": "P4/nmm", "property": "spin–orbit splittings at the band edges", "method": {"name": "r²SCAN with spin–orbit coupling", "program": "dft", "known_error": "In our tests on 11 semiconductors with no atom heavier than tellurium, r²SCAN's split-off energies were typically 5% under the measured ones (in Carrier and Wei, arXiv:cond-mat/0403409), while its gaps are usually too narrow, and its spin splittings have had only one test against measurement (Sakano et al., arXiv:1205.3005)."}, "notes": ["The bands, and so the gap, were made self-consistent with spin–orbit coupling, with no atom moved.", "The remaining notes are on the crystal's structure and ground state.", "Without spin–orbit coupling, the gap in r²SCAN+rVV10 of a compound of Pb, Bi or Po can be far wider than the real one, as it is in PbTe and Bi₂Te₃.", "With spin–orbit coupling a gap in r²SCAN+rVV10 is usually too narrow, so it needn't be nearer the real one than the gap without."], "values": {"r²SCAN_gap_without_the_coupling_eV": 0.39, "r²SCAN_gap_with_the_coupling_eV": 0.0}, "structure": {"origin_choice": 2, "cell": {"a": 4.238, "c": 16.017}, "sites": [["Bi", "2c", 0.25, 0.25, 0.3604], ["Th", "2c", 0.25, 0.25, 0.9315], ["N", "2a", 0.75, 0.25, 0], ["Te", "2c", 0.25, 0.25, 0.1818], ["Te", "2c", 0.25, 0.25, 0.5929]], "relaxed_in": "r²SCAN+rVV10", "starting_structure": "a calculated one from the Alexandria database"}, "ground_state": {"method": "r²SCAN+rVV10", "program": "dft", "energy_above_hull_meV_per_atom": 67, "magnetic_order": "none"}, "notes_on_the_results": {"notes": ["With the coupling any gap is under 0.05 eV in this functional, so there are no band edges to tell of.", "The remaining notes are on the crystal's structure and ground state.", "Spin–orbit coupling takes the ground state's density of states at the Fermi level from 0.00 to 0.05 per eV per atom."]}, "run_times": {"this_property": ["r²SCAN single point, 2 runs (10 atoms): 9 s (32 k-points) and 23 s (243 k-points) on 4 vCPUs (Intel Xeon).", "r²SCAN single point with band energies, 4 runs (10 atoms, 72 k-points): from 20 s (bands at 18 k-points) to 31 s (bands at 41 k-points) on 4 vCPUs (Intel Xeon), summing to 1.8 min.", "r²SCAN+SOC single point with band energies (10 atoms, 50 k-points, with a search for the band edges over many further k-points): 32 s on 16 vCPUs (Intel Xeon).", "Together these used 18 vCPU-minutes."]}}